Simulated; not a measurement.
{"formula": "SrSnO3", "space_group": "Cmcm", "property": "point defect", "of": {"defect": "interstitial Sn"}, "method": {"name": "DD-RSH-CAM supercell at one k-point, with the atoms held where r²SCAN left them after a search in PBEsol, and corrected for its size", "program": "VASP 6.6.1, with our DFT code for the band gap and the permittivities, and pydefect 0.10.1 for the correction"}, "notes": ["Charges from +4 to 0 were calculated, in a supercell of 50 atoms whose images lie 9.5 Å apart. There, at one mean-value k-point, away from Γ, VASP relaxed 19 defect structures with PBEsol, and then, with r²SCAN, the best at each charge that the defect held. A relaxation stops, often at its first step in the second functional, once it is predicted to gain under 4 meV more in the first or 8 meV in the second, and that gain is counted. One that runs out of steps may have up to 50 meV left. The size correction (after Kumagai and Oba) uses a static permittivity of 11.0 to 13.3 by axis.", "Only its likeliest places were calculated, so a lower one may have been missed. Only the nearest neighbours are listed, so longer bonds may be left out.", "In our tests on nine oxides of Zn, Cd or main-group metals, DD-RSH-CAM's gap was always wider than the measured one, by 0.7 eV on average. So this gap may be too wide, and levels may lie nearer one edge or both than is given.", "The remaining notes are on the crystal's structure and ground state.", "The gap in r²SCAN is typically 20 to 30% too narrow, by our tests."], "caution": "Some of these results are doubtful; see the notes after them.", "structure": {"cell": {"a": 3.187, "b": 10.78, "c": 7.706}, "sites": [["Sr", "4c", 0, 0.2562, 0.25], ["Sn", "4a", 0, 0, 0], ["O", "4c", 0, 0.9337, 0.25], ["O", "8f", 0, 0.3748, 0.5489]], "relaxed_in": "r²SCAN", "starting_structure": "a calculated one from the Alexandria database"}, "values": {"host_band_gap_eV": 5.47, "stable_charges": [4, 2, 0], "further_charges_may_be_stable": true, "transition_levels": [{"charges": "+4/+2", "above_valence_band_eV": 2.63, "below_conduction_band_eV": 2.84}, {"charges": "+2/0", "above_valence_band_eV": 4.95, "below_conduction_band_eV": 0.52}]}, "ground_state": {"method": "r²SCAN", "program": "our DFT code", "energy_above_hull_meV_per_atom": 68, "magnetic_order": "none"}, "notes_on_the_results": {"notes": ["VASP then ran DD-RSH-CAM on five of the defect's structures and on the perfect cell, with the atoms held. Those are the states that were stable in r²SCAN or might become so, and the hybrid hasn't tested any other charge. The valence-band top is the perfect cell's highest level, moved by r²SCAN's step from its k-point to the true top, and the gap of 5.5 eV is DD-RSH-CAM's by our DFT code. These values leave out spin–orbit coupling, which hardly changes the ground state's gap. DD-RSH-CAM's share of exact exchange falls from 100% at short range to 25% at long range, which is the inverse of the crystal's electronic permittivity, and is half way between at 0.3 Å.", "As the Fermi level rises through the gap, the defect's charge goes from +4 to +2, then 0. (+4/+2) lies 2.63 eV above the valence-band top and 2.84 eV below the conduction-band bottom. It takes more than one electron at once (negative U), and there the charge +3 lies 0.52 eV higher. (+2/0) lies 4.95 eV above the valence-band top and 0.52 eV below the conduction-band bottom. It takes more than one electron at once (negative U), and there the charge +1 lies 0.39 eV higher by a hydrogen-like estimate. No negative state was found to be stable in the gap.", "Counting from the valence-band top, the study from r²SCAN's energies, in HSE06's gap of 4.1 eV, has (+4/+2) at 1.86 eV; (+2/0) at 3.92 eV. That puts (+4/+2) 2.27 eV and (+2/0) 0.21 eV below HSE06's conduction-band bottom.", "At a charge of +2, it has 5 O at 1.98 to 2.18 Å. At a charge of 0, it has 5 O at 2.04 to 2.29 Å. At a charge of +4, it has 6 O at 1.93 to 2.23 Å.", "At a charge of +2, DD-RSH-CAM leaves a force of 1.0 eV/Å, net of any in the perfect cell, on an atom, so that state might gain up to some tenths of an eV by relaxing.", "No run was made at a negative charge, since the search stops where PBEsol shows no level of the defect's own for more electrons, so such a state isn't ruled out.", "The remaining notes are on the crystal's structure and ground state.", "The crystal lies 68 meV per atom above another structure of this formula, a measured one (COD 9014162) in space group Pnma."], "on_the_method": {"known_error": "This sort of defect wasn't checked systematically, but donors' levels deeper than 0.1 eV were 0.4 eV from measured ones on average, and anion vacancies' 0.2 eV."}}, "run_times": {"this_property": ["Our DFT code, r²SCAN DFPT permittivity and Born charges with their ground state (10 atoms, 80 k-points, further k-points of its own for the field's response): 11 s on 16 vCPUs (Intel Xeon).", "Our DFT code, RPA@r²SCAN dielectric matrix at one q-point with its ground state (10 atoms, 5 k-points, 1,188 empty bands, 150 eV screening cutoff): 17 s on 16 vCPUs (Intel Xeon).", "Our DFT code, DD-RSH-CAM single point (10 atoms, 48 k-points): 11 s on 16 vCPUs (AMD EPYC).", "Our DFT code, DD-RSH-CAM's screened stand-in single point with band energies (10 atoms, 48 k-points, bands at 1 k-point): 23 s on 16 vCPUs (Intel Xeon).", "Our DFT code, r²SCAN single point (10 atoms, 80 k-points): 4 s on 4 vCPUs (AMD EPYC).", "Our DFT code, HSE06 single point with band energies (10 atoms, 48 k-points, bands at 1 k-point): 31 s on 16 vCPUs (Intel Xeon).", "Our DFT code, r²SCAN single point with band energies (10 atoms, 144 k-points, bands at 4 k-points): 9 s on 4 vCPUs (Intel Xeon).", "Our DFT code, r²SCAN DFPT Γ-point phonons, permittivity and Born charges with their ground state (10 atoms, 80 k-points, further k-points of its own for the field's response): 31 s on 16 vCPUs (Intel Xeon).", "pydefect, finite-size charge corrections, 22 runs: 1 to 2 s each on 4 vCPUs (AMD EPYC), summing to 39 s.", "Its runs, timed or not, include those on the perfect crystal, and the semilocal search for the defect's structures."]}}